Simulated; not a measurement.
{"reaction": "[Cr(NH₃)(H₂O)₅]³⁺ + NH₃ ⇌ [Cr(NH₃)₂(H₂O)₄]³⁺ + H₂O", "what": "Binding of NH₃, to give Cr(III) with 2 × ammonia, at a net charge of +3", "ligand": {"name": "ammonia", "as_a_neutral_molecule": "NH₃", "SMILES_without_its_movable_protons,_and_with_its_donors_numbered": "[NH3:1]"}, "about": "An equilibrium in water at 25 °C and infinite dilution, of the sort that decides what wet etches, cleans and polishes dissolve and keep in solution. A complex here has one central atom, and is given in its lowest form found, with whatever number of bound waters that has. Ions and ligands are crossed to fill series, so many of these species would really precipitate, polymerise or react further, or form too slowly to be seen, and none of that is considered.", "series": ["Binding of NH₃, to give M(III) with 2 × ammonia, at a net charge of +3", "Binding of L, with a charge of 0, to give Cr(III) with 2 × L, at a net charge of +3", "Binding of NH₃, to give Cr(III) with n × ammonia, at a net charge of +3"], "method": {"solvent": "There are two models of the water, both inside a continuum. The fuller one gives each solute 12 explicit outer waters, beyond any that are bound to its centre. The other has no outer waters. The continuum has no hydrogen bonds, and hydrates small or highly charged ions too weakly, so without outer waters a reaction that neutralises charge is often too favourable by many powers of ten.", "structures": "The learned potential OrbMol-v2, with a cheap continuum and corrections from DFT, searched the number of bound waters, the donors, the protons' places, the shape and the conformation. The lowest forms were then relaxed in B3LYP-D4 by PySCF, in C-PCM water with SMD's radii, with def2-SVP on H to F, def2-TZVP on heavier atoms (less the main groups' f functions), and diffuse functions on N, chalcogens and halogens. They were ranked by their free energy in ωB97M-V, the main method, less 8 kJ/mol for each bound water, which is our estimate of its gain from outer waters. The lowest was given outer waters, as were any close second and any likely form with one or two more bound waters, which may last only among outer ones. The lowest of those was then taken, by that method and the potential's vibrations, or by DFT's own where those were in doubt. It's used in every method. The model with no outer waters uses the form from which that cluster was begun, which needn't be its own lowest. Except under its clusters, a species is described below as it is with no outer waters.", "outer_waters": "The learned potential searched about 250 arrangements of the outer waters on that form, and B3LYP-D4 relaxed the whole of the likeliest cluster in which the solute keeps its protons and ligands. Its vibrations are from one-sided differences of DFT's forces, less the potential's estimate of their anharmonic error. A solute X has the chemical potential of X(H₂O)₁₂, less that of (H₂O)₁₂ at a twelfth of the liquid's concentration. One minimum so stands for the liquid's many arrangements. Bound waters may come off as it relaxes, which leaves more than 12 outer ones, and those further ones are subtracted at water's own chemical potential. The solute's conformation isn't searched again among the waters, so it may keep an inner hydrogen bond that they would really open. A free ligand, or an ion with only water's ligands, usually has the mean of two or three independent searches. Any CCSD(T) value with outer waters is ωB97M-V's, plus what CCSD(T) changes in the reaction without them, in which each proton is for this counted as H₃O⁺ less H₂O. There is none if a species has another form among the waters.", "free_energies": "All methods share the terms for nuclear motion: a rigid rotor with B3LYP-D4's unscaled harmonic vibrations, from differences of its forces, with Grimme's free-rotor entropy for modes under about 100 cm⁻¹. Small imaginary wavenumbers, which waters' nearly free turns often give, count as real. The terms include the spin's multiplicity and the symmetry number, which for a complex and its clusters is that of its donors on the nearest ideal polyhedron, halved if it's chiral and its ligand isn't. A linear complex has the whole molecule's, if that is larger. Other forms, conformers and orbital degeneracy aren't counted. Solutes are at 1 mol/L, and water is the pure liquid.", "energies": "Final energies are single points by PySCF, in the def2-TZVPD basis with density fitting, in SMD's continuum of water at 25 °C, with SMD18's radii for Br and I and at least 2 Å for each metal. Elements past Kr have def2's scalar-relativistic core potentials, and there is no other relativity, no spin–orbit coupling and no counterpoise correction. The second continuum is C-PCM, with 1.2 times the van der Waals radii (1.32 Å for H, and at least 2.4 Å for metals) and no surface tensions. The values in a vacuum are on the same structures. There most ions with two or more negative charges don't bind their last electrons, which only the basis holds in. ωB97M-V was repeated in def2-QZVPPD, as a check of the basis. Psi4 repeated ωB97M-V as a second code, with PCMSolver's IEF-PCM on the same spheres, in the median of five tilings. It began from PySCF's orbitals in a small basis, and took from PySCF SMD's surface tensions and any core potentials' integrals. Open shells are unrestricted. Several fillings of the centre's open shell were tried where its levels lie close.", "water": "With outer waters, a water molecule's chemical potential is the step from (H₂O)₁₂ to (H₂O)₁₃, by the means of about 16 searches of each. Without them, it's that of one molecule in the continuum, at 55.34 mol/L.", "properties": "Charges, spins and Wiberg's bond orders are of ωB97M-V's orbitals in SMD, in intrinsic atomic orbitals that are built on the free atoms' Hartree–Fock orbitals. The frontier levels are that calculation's too, where the lowest empty one is often a diffuse state, and the dipole is about the centre of mass.", "tests": "Of 464 species that were searched again with twice the starts, 13 came out over 14 kJ/mol lower with outer waters, which is 2.5 powers of ten in a constant, and 13 as much higher. The largest fall was 25 kJ/mol. Of 925 searches of outer waters on ions that had several, 1 ended over 25 kJ/mol above their middle one, or the lower of two. Such a stray is left out, but wouldn't be noticed in a complex with a ligand, which nearly always has only one. In 189 reactions with no outer waters, ωB97M-V/def2-QZVPPD was 2.9 kJ/mol from the main method on average (4.2% of their free energies' mean size). In 189 reactions with no outer waters, ωB97M-V by Psi4 was 0.9 kJ/mol from the main method on average (1.3% of their free energies' mean size).", "runs": "The runs below include those on rival forms, whose warnings needn't apply to the forms that are used."}, "results": [{"model": "with 12 outer waters", "equation": "[Cr(NH₃)(H₂O)₅]³⁺ + NH₃ ⇌ [Cr(NH₃)₂(H₂O)₄]³⁺ + H₂O", "known_error": "Against 553 binding constants that were measured, or follow from measured constants, ωB97M-V's values with 12 outer waters were 2.5 powers of ten off on average (50% of their mean size), with a mean error of +1.8. The other methods' average misses were: PBE0-D3(BJ) 3.3, r²SCAN-D4 2.9, CCSD(T) 2.5 (on 131). Between like-charged cases that differ only in the ion or the ligand, the 2741 changes were off by 67% of their measured mean size, and 92% of the 1754 of a power of ten or more had the right sign. Within one oxidation state, the 2708 changes were off by 67% of their measured mean size, and 92% of the 1736 of a power of ten or more had the right sign. The check of ωB97M-V, whose marks were 2 powers of ten, 50% and 85%, was missed. For the 270 with a ligand that we class, like this one, as binding by one donor, the mean error was +0.3, with a standard deviation of 1.9. For the 16 with this ion, the mean error was +0.8, with a standard deviation of 3.0. For the 23 with this ligand, the mean error was +1.3, with a standard deviation of 1.1. Too few have this case's charges to give an error for those.", "scatter": "Independent searches of one solute's outer waters scatter by about 6 kJ/mol, which here is a standard deviation of about 1.5 in the value.", "log₁₀ K of binding": {"ωB97M-V": 4.1, "PBE0-D3(BJ)": 4.5, "r²SCAN-D4": 3.9}, "agreement": "The 3 methods agree in sign, and span 0.6, or 15% of ωB97M-V's value. They share the structures and the model of the water, whose errors aren't in that spread."}, {"model": "with no outer waters", "equation": "[Cr(NH₃)(H₂O)₅]³⁺ + NH₃ ⇌ [Cr(NH₃)₂(H₂O)₄]³⁺ + H₂O", "known_error": "Against 553 binding constants that were measured, or follow from measured constants, ωB97M-V's values with no outer waters were 9.3 powers of ten off on average (185% of their mean size), with a mean error of +9.3. The other methods' average misses were: PBE0-D3(BJ) 10.0, r²SCAN-D4 10.1, LC-ωPBE-D3(BJ) 10.4, CCSD(T) 9.1 (on 188). Between like-charged cases that differ only in the ion or the ligand, the 2741 changes were off by 121% of their measured mean size, and 93% of the 1754 of a power of ten or more had the right sign. Within one oxidation state, the 2708 changes were off by 120% of their measured mean size, and 93% of the 1736 of a power of ten or more had the right sign. The check of ωB97M-V, whose marks were 2 powers of ten, 50% and 85%, was missed. For the 270 with a ligand that we class, like this one, as binding by one donor, the mean error was +6.9, with a standard deviation of 5.1. For the 16 with this ion, the mean error was +14.1, with a standard deviation of 9.2. For the 23 with this ligand, the mean error was +3.0, with a standard deviation of 1.5. Too few have this case's charges to give an error for those.", "log₁₀ K of binding": {"ωB97M-V": 7.1, "PBE0-D3(BJ)": 8.0, "r²SCAN-D4": 7.3, "LC-ωPBE-D3(BJ)": 8.3}, "agreement": "The 4 methods agree in sign, and span 1.2, or 17% of ωB97M-V's value. They share the structures and the model of the water, whose errors aren't in that spread.", "in_another_continuum": {"ωB97M-V in C-PCM": 7.9}, "repeats": {"ωB97M-V": 7.06, "ωB97M-V/def2-QZVPPD": 6.74, "ωB97M-V by Psi4": 7.03}}], "free_energy's_parts_kJ_per_mol": {"ωB97M-V energy in a vacuum": -62.2, "ωB97M-V SMD solvation": 9.6, "B3LYP-D4 nuclear motion, with spin and symmetry": 12.3, "total with no outer waters": -40.3, "ωB97M-V change to the model with outer waters": 16.8, "total with 12 outer waters": -23.5}, "species": [{"species": "[Cr(NH₃)(H₂O)₅]³⁺", "spin": "quartet", "spins_tried": ["quartet"], "ωB97M-V_⟨S²⟩": 3.767, "coordination_number": 6, "shape": "octahedral", "opposite_each_other": ["H₂O and H₂O", "H₂O and H₂O", "H₂O and NH₃"], "bonds_to_the_centre": [{"donor": "NH₃", "B3LYP-D4_lengths_Å": [2.041], "ωB97M-V_bond_orders": [0.45]}, {"donor": "H₂O", "B3LYP-D4_lengths_Å": [2.0, 2.0, 2.0, 2.001, 2.026], "ωB97M-V_bond_orders": [0.36, 0.36, 0.36, 0.36, 0.32]}], "ωB97M-V_charges_e": {"Cr": 1.61, "NH₃": 0.3, "H₂O, on average": 0.22}, "ωB97M-V_spin_on_the_centre": 2.98, "most_positive_proton": {"on": "O", "ωB97M-V_charge_e": 0.457, "B3LYP-D4_bond_length_Å": 0.975}, "ωB97M-V_levels_eV": {"highest filled": -12.332, "lowest empty": -0.441}, "ωB97M-V_dipole_D": 3.14, "ωB97M-V_SMD_solvation_energy_kJ_per_mol": -1949.7, "B3LYP-D4_zero_point_energy_kJ_per_mol": 435.6, "symmetry_number": 4, "searched": {"relaxations by the learned potential": 264, "constitutions ranked by DFT": 5, "forms that DFT began to relax": 4}, "its_clusters_with_outer_waters": [{"hydrogen_bonds_given_to_the_outer_waters": 11, "hydrogen_bonds_taken_from_them": 0, "ωB97M-V_charge_on_them_e": 0.88, "B3LYP-D4_bonds_to_the_centre_Å": {"NH₃": [2.066], "H₂O": [1.985, 1.997, 1.998, 2.012, 2.024]}, "ωB97M-V_chemical_potential_less_that_with_no_outer_waters_kJ_per_mol": -91.3}]}, {"species": "NH₃", "spin": "singlet", "most_positive_proton": {"on": "N", "ωB97M-V_charge_e": 0.304, "B3LYP-D4_bond_length_Å": 1.023}, "ωB97M-V_most_negative_donor's_charge_e": -0.91, "ωB97M-V_levels_eV": {"highest filled": -10.225, "lowest empty": 1.528}, "ωB97M-V_dipole_D": 2.06, "ωB97M-V_SMD_solvation_energy_kJ_per_mol": -13.8, "B3LYP-D4_zero_point_energy_kJ_per_mol": 88.7, "symmetry_number": 3, "searched": {"relaxations by the learned potential": 88, "constitutions ranked by DFT": 1, "forms that DFT began to relax": 1}, "its_clusters_with_outer_waters": [{"hydrogen_bonds_given_to_the_outer_waters": 0, "hydrogen_bonds_taken_from_them": 1, "ωB97M-V_charge_on_them_e": -0.11, "ωB97M-V_chemical_potential_less_that_with_no_outer_waters_kJ_per_mol": 13.4}, {"hydrogen_bonds_given_to_the_outer_waters": 0, "hydrogen_bonds_taken_from_them": 1, "ωB97M-V_charge_on_them_e": -0.12, "ωB97M-V_chemical_potential_less_that_with_no_outer_waters_kJ_per_mol": 7.4}, {"hydrogen_bonds_given_to_the_outer_waters": 1, "hydrogen_bonds_taken_from_them": 1, "ωB97M-V_charge_on_them_e": -0.1, "ωB97M-V_chemical_potential_less_that_with_no_outer_waters_kJ_per_mol": 12.0}]}, {"species": "[Cr(NH₃)₂(H₂O)₄]³⁺", "spin": "quartet", "spins_tried": ["quartet"], "ωB97M-V_⟨S²⟩": 3.769, "coordination_number": 6, "shape": "octahedral", "opposite_each_other": ["H₂O and H₂O", "H₂O and NH₃", "H₂O and NH₃"], "bonds_to_the_centre": [{"donor": "NH₃", "B3LYP-D4_lengths_Å": [2.046, 2.046], "ωB97M-V_bond_orders": [0.44, 0.44]}, {"donor": "H₂O", "B3LYP-D4_lengths_Å": [2.006, 2.009, 2.032, 2.032], "ωB97M-V_bond_orders": [0.35, 0.35, 0.31, 0.31]}], "ωB97M-V_charges_e": {"Cr": 1.58, "NH₃, on average": 0.29, "H₂O, on average": 0.21}, "ωB97M-V_spin_on_the_centre": 3.02, "most_positive_proton": {"on": "O", "ωB97M-V_charge_e": 0.455, "B3LYP-D4_bond_length_Å": 0.975}, "ωB97M-V_levels_eV": {"highest filled": -12.146, "lowest empty": -0.262}, "ωB97M-V_dipole_D": 3.2, "ωB97M-V_SMD_solvation_energy_kJ_per_mol": -1923.1, "B3LYP-D4_zero_point_energy_kJ_per_mol": 472.1, "symmetry_number": 2, "searched": {"relaxations by the learned potential": 352, "constitutions ranked by DFT": 7, "forms that DFT began to relax": 7}, "B3LYP-D4_harmonic_wavenumbers_cm⁻¹": "46 53 102 116 134 143 156 171 174 196 207 209 215 225 242 382 385 414 436 450 461 475 484 494 503 688 696 702 727 731 737 745 766 1283 1296 1569 1571 1574 1578 1591 1607 1610 1613 3427 3430 3533 3534 3537 3541 3704 3706 3713 3718 3775 3777 3787 3788", "B3LYP-D4_atoms_Å": "Cr 0.000 0.000 0.000; N -1.826 0.923 0.043; H -2.088 1.215 0.991; H -2.574 0.307 -0.294; H -1.839 1.766 -0.541; N -0.248 -0.318 -2.006; H 0.546 -0.837 -2.398; H -0.321 0.561 -2.530; H -1.093 -0.862 -2.214; O 1.809 -0.923 -0.065; O 0.248 0.381 1.981; O -0.886 -1.756 0.396; O 0.879 1.763 -0.399; H 1.138 2.303 0.369; H -0.967 -1.996 1.337; H -0.494 0.254 2.599; H 1.930 -1.725 0.473; H -0.576 -2.554 -0.069; H 1.624 1.792 -1.026; H 1.034 -0.005 2.407; H 2.604 -0.376 0.063", "its_clusters_with_outer_waters": [{"hydrogen_bonds_given_to_the_outer_waters": 9, "hydrogen_bonds_taken_from_them": 1, "ωB97M-V_charge_on_them_e": 0.78, "B3LYP-D4_bonds_to_the_centre_Å": {"NH₃": [2.066, 2.071], "H₂O": [1.977, 2.015, 2.016, 2.019]}, "ωB97M-V_chemical_potential_less_that_with_no_outer_waters_kJ_per_mol": -72.6}], "the_first_cluster's_B3LYP-D4_atoms_Å": "Cr 0.000 0.000 0.000; N -1.979 0.590 0.054; H -2.444 0.200 0.880; H -2.497 0.240 -0.757; H -2.128 1.610 0.090; N -0.048 0.094 -2.068; H 0.884 -0.071 -2.459; H -0.354 1.014 -2.402; H -0.675 -0.601 -2.484; O 1.907 -0.651 -0.059; O 0.026 -0.087 2.016; O -0.661 -1.900 -0.130; O 0.691 1.852 -0.013; H 0.899 2.312 0.851; H -0.644 -2.365 0.746; H -0.691 0.417 2.516; H 2.084 -1.548 0.336; H -0.134 -2.497 -0.742; H 0.258 2.517 -0.632; H 0.902 0.160 2.449; H 2.621 -0.036 0.262; O 3.868 0.904 0.914; H 4.772 0.595 0.749; H 3.884 1.883 0.796; O -1.169 3.794 2.643; H -1.295 4.527 3.264; H -0.192 3.688 2.530; O -0.587 3.442 -1.646; H -0.179 4.300 -1.840; H -1.342 3.634 -1.034; O -1.867 1.224 3.265; H -1.847 1.085 4.224; H -1.670 2.185 3.134; O 2.196 -3.133 0.911; H 2.999 -3.442 1.356; H 1.465 -3.199 1.566; O -0.142 -2.844 2.346; H -0.685 -3.308 3.001; H -0.134 -1.897 2.597; O 1.417 3.102 2.215; H 2.233 3.484 1.823; H 1.721 2.323 2.738; O 3.724 3.667 0.782; H 3.545 4.049 -0.092; H 4.487 4.162 1.122; O 2.268 0.670 3.134; H 2.999 0.631 2.478; H 2.596 0.279 3.980; O -2.482 3.555 0.258; H -3.324 4.035 0.244; H -2.065 3.750 1.132; O 0.879 -3.563 -1.496; H 1.527 -3.570 -0.757; H 1.349 -3.158 -2.241; O 3.177 -0.399 5.483; H 2.913 0.113 6.264; H 2.848 -1.296 5.657"}], "run_times": ["a search by a learned potential (OrbMol-v2, with a cheap continuum), with single points by B3LYP-D4 in C-PCM water in PySCF, 4 runs (3 to 23 atoms): 18 to 246 s each on 8 vCPUs (AMD EPYC, Intel Xeon).", "relaxation of the likeliest forms by B3LYP-D4 in C-PCM water, in PySCF, 2 runs (20 to 21 atoms): 302 to 781 s each on 8 vCPUs (AMD EPYC, Intel Xeon).", "a search by a learned potential (OrbMol-v2, with a cheap continuum), with single points and forces by B3LYP-D4 in C-PCM water in PySCF, 2 runs (20 to 21 atoms): 193 to 295 s each on 8 vCPUs (AMD EPYC, Intel Xeon).", "relaxation of the likeliest forms by B3LYP-D4 in C-PCM water, in PySCF, 2 runs (3 to 4 atoms): 17 to 23 s each on 4 vCPUs (AMD EPYC).", "vibrations by B3LYP-D4 in C-PCM water, in PySCF, 2 runs (3 to 4 atoms): 5 to 7 s each on 4 vCPUs (AMD EPYC).", "def2-TZVPD single points in PySCF, in four functionals in SMD water, and in ωB97M-V also in C-PCM and a vacuum, 8 runs (3 to 21 atoms): 11 to 773 s each on 4 vCPUs (AMD EPYC, Intel Xeon).", "vibrations by B3LYP-D4 in C-PCM water, in PySCF, 2 runs (20 to 21 atoms): 353 to 546 s each on 16 vCPUs (AMD EPYC, Intel Xeon).", "a search of outer waters by a learned potential (OrbMol-v2, with a cheap continuum), 5 runs (40 to 57 atoms): 514 to 1,306 s each on 32 vCPUs (AMD EPYC).", "relaxation with outer waters by B3LYP-D4 in C-PCM water, in PySCF, 5 runs (40 to 57 atoms): 252 to 1,707 s each on 16 vCPUs (AMD EPYC).", "vibrations with outer waters by B3LYP-D4 in C-PCM water, in PySCF, 9 runs (40 to 57 atoms): 763 to 2,476 s each on 32 vCPUs (AMD EPYC).", "def2-TZVPD single points in PySCF, in three functionals in SMD water, 2 runs (56 to 57 atoms): 1,524 to 1,750 s each on 16 vCPUs (AMD EPYC).", "def2-TZVPD single points in PySCF, in three functionals in SMD water, 3 runs (40 atoms): 663 to 699 s each on 8 vCPUs (AMD EPYC).", "ωB97M-V/def2-QZVPPD single point in SMD water, in PySCF, 2 runs (20 to 21 atoms): 294 to 354 s each on 8 vCPUs (AMD EPYC).", "ωB97M-V/def2-QZVPPD single point in SMD water, in PySCF, 2 runs (3 to 4 atoms): 8 to 15 s each on 4 vCPUs (AMD EPYC)."]}